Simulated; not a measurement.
{"material": "PtAl₂ on Si(001)", "family": "metallic compounds on silicon and germanium", "design": {"semiconductor": "Si", "face": "(001)", "contact": "PtAl2"}, "name": "PtAl₂ on Si(001)", "semiconductor": "Si", "semiconductor_face": "(001)", "contact": "PtAl2", "contact_structure": "relaxed from COD 9009032", "contact_space_group": "Fm-3m", "spin": "none, so any magnetic order is left out", "terminating_element": null, "segregated_element": null, "method": "Periodic cells of alternating semiconductor and contact, each with two interfaces and its own orientation of the contact, which takes the strain. The learned potential PET-MAD chose each cell's endings and arrangement. Our DFT code then relaxed all but the semiconductor's middle in r²SCAN (PAW, 480 eV). A barrier joins r²SCAN's Fermi level to the bulk's HSE06 band edges through the electrostatic potential in that middle, with spin–orbit coupling in the valence edge. It and the interface energy are means of the cell's two interfaces. The interface energy is against the bulk semiconductor and the strained contact, whose strain energy is the learned potential's, at the chemical potentials given, which are in the middle of any range that is left free, and against the pure element for any added atoms. That with no reservoir has each cell at the potentials that favour it least, of those that the two crystals allow. A relaxation has settled once its forces are under 0.12 eV/Å and the next step promises under 0.03 eV, or once they are under 0.35 eV/Å and two steps have gained under 0.03 eV.", "check_against_measurements": {"summary": "This method failed its comparison with measurements on such contacts. Against published barriers of 12 compound contacts on Si and Ge, half of them sputtered nitrides and most with one reading, it was 0.30 eV off (root mean square). The difference between two contacts was 0.36 eV off, which is worse than the 0.26 eV of predicting none, and had the right sign in only 7 of 18 pairs that differ by 0.2 eV or more. Three of the nitrides, including the worst miss, had an amorphous layer at the interface, which the calculation lacks, but it fails without them too. SiGe and interface energies are unchecked. So these values are this method's, and aren't known to be a real contact's.", "properties": {}}, "notes": ["every interface is clean and at 0 K; the search lets the outer 3 to 4 Å of each crystal mix, which for a reactive metal can take up most or all of the contact, as that may be only 11 Å thick", "the search is short and can miss the lowest arrangement, and the barriers have no image lowering or band bending", "the k-mesh is shifted to leave out the zone's centre, so states at a band's very edge aren't sampled; a negative barrier means that the Fermi level lies in the band, and its size is rough", "VASP supplied the band edges' small steps from the k-mesh to the true extrema, and the spin–orbit shift"], "electron_barrier_eV": 0.65, "hole_barrier_eV": 0.47, "hse06_band_gap_eV": 1.12, "interface_energy_J_per_m2": 0.98, "interface_energy_with_no_reservoir_J_per_m2": 1.49, "values_are": "means over the cells", "cells_without_a_result": 0, "barrier_standard_error_eV": 0.1, "barrier_standard_error_is": "from the 0.14 eV by which such a contact's cells usually scatter", "chemical_potentials_against_the_elements_eV": {"Si": 0.0, "Pt": -1.45, "Al": -0.73}, "cells": [{"contact_face": "(100)", "contact_strains_percent": [3.0, 3.0], "area_angstrom2": 74.0, "formula": "Al32Pt20Si83", "electron_barrier_eV": 0.7, "hole_barrier_eV": 0.42, "interface_energy_J_per_m2": 0.97, "k_mesh": [4, 4, 1], "largest_force_eV_per_angstrom": 0.055, "relaxation_settled": true, "thickest_mixed_layer_angstrom": 0.0, "contact_atoms": 52, "contact_atoms_over_3.6_angstrom_from_the_semiconductors": 28, "structure_from_the_learned_potential": {"lattice_angstrom": [[3.846, 7.693, 0.0], [-7.693, 3.846, 0.0], [1.278, 2.624, 34.827]], "species": ["Pt", "Pt", "Pt", "Pt", "Al", "Al", "Al", "Al", "Al", "Al", "Al", "Al", "Pt", "Pt", "Pt", "Pt", "Si", "Si", "Si", "Si", "Si", "Si", "Si", "Si", "Si", "Si", "Si", "Si", "Si", "Si", "Si", "Si", "Si", "Si", "Si", "Si", "Si", "Si", "Si", "Si", "Si", "Si", "Si", "Si", "Si", "Si", "Si", "Si", "Si", "Si", "Si", "Si", "Si", "Si", "Si", "Si", "Si", "Si", "Si", "Si", "Si", "Si", "Si", "Si", "Si", "Si", "Si", "Si", "Si", "Si", "Si", "Si", "Si", "Si", "Si", "Si", "Si", "Si", "Si", "Si", "Si", "Si", "Si", "Si", "Si", "Si", "Si", "Si", "Si", "Si", "Si", "Si", "Si", "Si", "Si", "Si", "Si", "Si", "Si", "Pt", "Pt", "Pt", "Pt", "Al", "Al", "Al", "Al", "Al", "Al", "Al", "Al", "Pt", "Pt", "Pt", "Pt", "Al", "Al", "Al", "Al", "Al", "Al", "Al", "Al", "Pt", "Pt", "Pt", "Pt", "Al", "Al", "Al", "Al", "Al", "Al", "Al", "Al"], "cartesian_positions_angstrom": [[-4.157, 10.503, -15.246], [-2.2, 4.795, -15.228], [-0.307, 8.654, -15.224], [-6.016, 6.677, -15.217], [-6.945, 4.726, -13.951], [-0.242, 3.807, -13.897], [-1.387, 6.762, -13.827], [-3.092, 2.814, -13.816], [1.598, 7.615, -13.746], [-2.276, 9.526, -13.728], [-4.097, 5.826, -13.676], [-5.119, 8.62, -13.624], [-1.066, 1.774, -12.496], [0.469, 5.752, -12.453], [-5.139, 3.795, -12.457], [-3.161, 7.699, -12.094], [-7.349, 3.876, -11.464], [-0.774, 7.671, -11.381], [-0.716, 3.907, -11.295], [-3.093, 3.827, -11.274], [-3.784, 9.447, -10.459], [-3.743, 5.995, -10.423], [-0.004, 9.575, -10.177], [-0.043, 1.946, -10.105], [-0.051, 5.834, -10.025], [-5.663, 5.841, -8.97], [2.022, 5.74, -8.931], [-1.979, 9.654, -8.881], [-2.022, 5.796, -8.771], [-1.953, 1.826, -8.757], [-5.76, 3.907, -7.556], [-5.747, 7.701, -7.52], [-1.933, 7.747, -7.462], [-1.958, 3.821, -7.465], [1.953, 7.601, -7.453], [0.006, 7.681, -6.12], [-3.876, 3.847, -6.124], [-3.852, 7.701, -6.114], [-7.656, 3.852, -6.129], [0.008, 3.845, -6.146], [0.0, 9.616, -4.76], [-3.846, 5.77, -4.76], [-3.846, 9.616, -4.76], [0.0, 1.923, -4.76], [0.0, 5.77, -4.76], [1.923, 5.77, -3.4], [-1.923, 1.923, -3.4], [-1.923, 5.77, -3.4], [-1.923, 9.616, -3.4], [-5.77, 5.77, -3.4], [1.923, 7.693, -2.04], [-1.923, 3.846, -2.04], [-1.923, 7.693, -2.04], [-5.77, 3.846, -2.04], [-5.77, 7.693, -2.04], [-3.846, 7.693, -0.68], [-7.693, 3.846, -0.68], [0.0, 3.846, -0.68], [0.0, 7.693, -0.68], [-3.846, 3.846, -0.68], [-3.846, 9.616, 0.68], [0.0, 1.923, 0.68], [0.0, 5.77, 0.68], [0.0, 9.616, 0.68], [-3.846, 5.77, 0.68], [-1.923, 5.77, 2.04], [-1.923, 9.616, 2.04], [-5.77, 5.77, 2.04], [1.923, 5.77, 2.04], [-1.923, 1.923, 2.04], [-1.923, 7.693, 3.4], [-5.77, 3.846, 3.4], [-5.77, 7.693, 3.4], [1.923, 7.693, 3.4], [-1.923, 3.846, 3.4], [0.0, 3.846, 4.76], [0.0, 7.693, 4.76], [-3.846, 3.846, 4.76], [-3.846, 7.693, 4.76], [-3.846, 11.539, 4.76], [-0.057, 5.76, 6.105], [0.095, 9.628, 6.102], [-3.902, 5.773, 6.17], [-3.816, 9.594, 6.108], [-0.002, 1.936, 6.148], [-1.825, 9.581, 7.402], [1.899, 5.671, 7.407], [-1.968, 5.71, 7.513], [-1.884, 2.012, 7.566], [-5.833, 5.867, 7.594], [1.861, 7.636, 8.664], [-5.788, 3.799, 8.742], [-1.882, 7.679, 8.82], [-1.753, 3.904, 9.088], [1.697, 3.937, 9.05], [-3.834, 8.441, 9.902], [-3.904, 10.816, 9.932], [0.027, 6.909, 10.016], [-3.872, 4.188, 10.102], [-0.005, 4.52, 10.723], [-3.794, 6.399, 11.092], [1.942, 8.158, 11.09], [-5.619, 2.784, 11.135], [-0.925, 2.57, 12.25], [-5.823, 7.44, 12.31], [-1.829, 5.415, 12.358], [0.081, 9.289, 12.374], [-2.81, 8.45, 12.448], [0.928, 6.298, 12.459], [-3.806, 11.295, 12.535], [-4.727, 4.598, 12.586], [-6.675, 5.52, 13.856], [-4.794, 9.336, 13.865], [-0.958, 7.382, 13.858], [-2.808, 3.533, 13.88], [0.022, 9.314, 15.279], [-3.81, 11.265, 15.317], [-1.892, 5.471, 15.288], [-5.73, 7.419, 15.28], [-2.867, 8.372, 15.299], [0.978, 6.449, 15.301], [-4.765, 4.513, 15.332], [-0.906, 2.584, 15.283], [0.028, 4.514, 16.734], [-3.809, 6.439, 16.731], [1.951, 8.364, 16.732], [-1.89, 10.291, 16.729], [1.002, 6.434, 18.148], [-2.839, 8.36, 18.172], [-0.948, 2.601, 18.174], [-4.786, 4.523, 18.176], [-1.888, 5.494, 18.163], [-5.746, 7.392, 18.127], [0.036, 9.339, 18.152], [-3.829, 11.222, 18.184]]}, "structure_relaxed_in_r2scan": {"lattice_angstrom": [[3.846, 7.693, 0.0], [-7.693, 3.846, 0.0], [1.281, 2.609, 34.765]], "species": ["Pt", "Pt", "Pt", "Pt", "Al", "Al", "Al", "Al", "Al", "Al", "Al", "Al", "Pt", "Pt", "Pt", "Pt", "Si", "Si", "Si", "Si", "Si", "Si", "Si", "Si", "Si", "Si", "Si", "Si", "Si", "Si", "Si", "Si", "Si", "Si", "Si", "Si", "Si", "Si", "Si", "Si", "Si", "Si", "Si", "Si", "Si", "Si", "Si", "Si", "Si", "Si", "Si", "Si", "Si", "Si", "Si", "Si", "Si", "Si", "Si", "Si", "Si", "Si", "Si", "Si", "Si", "Si", "Si", "Si", "Si", "Si", "Si", "Si", "Si", "Si", "Si", "Si", "Si", "Si", "Si", "Si", "Si", "Si", "Si", "Si", "Si", "Si", "Si", "Si", "Si", "Si", "Si", "Si", "Si", "Si", "Si", "Si", "Si", "Si", "Si", "Pt", "Pt", "Pt", "Pt", "Al", "Al", "Al", "Al", "Al", "Al", "Al", "Al", "Pt", "Pt", "Pt", "Pt", "Al", "Al", "Al", "Al", "Al", "Al", "Al", "Al", "Pt", "Pt", "Pt", "Pt", "Al", "Al", "Al", "Al", "Al", "Al", "Al", "Al"], "cartesian_positions_angstrom": [[-4.177, 10.508, -15.218], [-2.201, 4.8, -15.212], [-0.32, 8.673, -15.194], [-6.022, 6.674, -15.198], [-6.957, 4.739, -13.932], [-0.253, 3.79, -13.878], [-1.404, 6.767, -13.803], [-3.073, 2.816, -13.79], [1.583, 7.609, -13.719], [-2.29, 9.528, -13.724], [-4.101, 5.858, -13.682], [-5.12, 8.608, -13.627], [-1.063, 1.761, -12.46], [0.446, 5.731, -12.445], [-5.144, 3.804, -12.457], [-3.153, 7.704, -12.105], [-7.346, 3.878, -11.45], [-0.734, 7.663, -11.375], [-0.742, 3.912, -11.262], [-3.127, 3.836, -11.192], [-3.765, 9.452, -10.458], [-3.754, 6.016, -10.419], [0.013, 9.542, -10.15], [-0.042, 1.974, -10.081], [-0.037, 5.864, -10.002], [-5.652, 5.844, -8.952], [2.045, 5.742, -8.925], [-1.967, 9.651, -8.88], [-2.025, 5.785, -8.779], [-1.946, 1.817, -8.732], [-5.755, 3.899, -7.554], [-5.748, 7.706, -7.513], [-1.934, 7.74, -7.471], [-1.961, 3.821, -7.464], [1.96, 7.594, -7.44], [0.004, 7.679, -6.121], [-3.873, 3.846, -6.12], [-3.849, 7.7, -6.114], [-7.649, 3.851, -6.124], [0.003, 3.848, -6.144], [0.0, 9.616, -4.76], [-3.846, 5.77, -4.76], [-3.846, 9.616, -4.76], [0.0, 1.923, -4.76], [0.0, 5.77, -4.76], [1.923, 5.77, -3.4], [-1.923, 1.923, -3.4], [-1.923, 5.77, -3.4], [-1.923, 9.616, -3.4], [-5.77, 5.77, -3.4], [1.923, 7.693, -2.04], [-1.923, 3.846, -2.04], [-1.923, 7.693, -2.04], [-5.77, 3.846, -2.04], [-5.77, 7.693, -2.04], [-3.846, 7.693, -0.68], [-7.693, 3.846, -0.68], [0.0, 3.846, -0.68], [0.0, 7.693, -0.68], [-3.846, 3.846, -0.68], [-3.846, 9.616, 0.68], [0.0, 1.923, 0.68], [0.0, 5.77, 0.68], [0.0, 9.616, 0.68], [-3.846, 5.77, 0.68], [-1.923, 5.77, 2.04], [-1.923, 9.616, 2.04], [-5.77, 5.77, 2.04], [1.923, 5.77, 2.04], [-1.923, 1.923, 2.04], [-1.923, 7.693, 3.4], [-5.77, 3.846, 3.4], [-5.77, 7.693, 3.4], [1.923, 7.693, 3.4], [-1.923, 3.846, 3.4], [0.0, 3.846, 4.76], [0.0, 7.693, 4.76], [-3.846, 3.846, 4.76], [-3.846, 7.693, 4.76], [-3.846, 11.539, 4.76], [-0.048, 5.758, 6.112], [0.101, 9.633, 6.093], [-3.896, 5.774, 6.171], [-3.823, 9.593, 6.11], [-0.01, 1.937, 6.144], [-1.818, 9.592, 7.379], [1.904, 5.666, 7.424], [-1.961, 5.718, 7.514], [-1.887, 2.034, 7.566], [-5.838, 5.88, 7.58], [1.828, 7.65, 8.652], [-5.818, 3.805, 8.726], [-1.852, 7.697, 8.784], [-1.761, 3.919, 9.094], [1.674, 3.928, 9.057], [-3.838, 8.403, 9.819], [-3.908, 10.789, 9.906], [0.021, 6.956, 10.025], [-3.875, 4.19, 10.091], [-0.019, 4.53, 10.747], [-3.806, 6.396, 11.101], [1.961, 8.134, 11.087], [-5.604, 2.788, 11.109], [-0.924, 2.568, 12.254], [-5.848, 7.447, 12.326], [-1.833, 5.416, 12.37], [0.079, 9.263, 12.364], [-2.809, 8.466, 12.44], [0.919, 6.288, 12.458], [-3.794, 11.283, 12.52], [-4.738, 4.587, 12.573], [-6.68, 5.52, 13.841], [-4.798, 9.34, 13.858], [-0.973, 7.373, 13.848], [-2.816, 3.52, 13.867], [0.02, 9.29, 15.253], [-3.81, 11.27, 15.289], [-1.9, 5.466, 15.269], [-5.735, 7.428, 15.26], [-2.886, 8.362, 15.28], [0.969, 6.447, 15.278], [-4.78, 4.515, 15.315], [-0.895, 2.589, 15.271], [0.009, 4.522, 16.72], [-3.827, 6.434, 16.71], [1.96, 8.366, 16.714], [-1.889, 10.284, 16.694], [1.022, 6.427, 18.13], [-2.833, 8.349, 18.154], [-0.959, 2.606, 18.161], [-4.801, 4.514, 18.147], [-1.904, 5.503, 18.136], [-5.76, 7.384, 18.102], [0.033, 9.337, 18.126], [-3.822, 11.193, 18.163]]}}, {"contact_face": "(311)", "contact_strains_percent": [6.4, -3.8], "area_angstrom2": 88.8, "formula": "Al40Pt23Si106", "electron_barrier_eV": 0.6, "hole_barrier_eV": 0.52, "interface_energy_J_per_m2": 1.0, "rough_electron_barriers_at_the_semiconductors_upper_and_lower_faces_from_the_field_in_its_middle_eV": [0.5, 0.69], "k_mesh": [4, 2, 1], "largest_force_eV_per_angstrom": 0.066, "relaxation_settled": true, "thickest_mixed_layer_angstrom": 0.0, "contact_atoms": 63, "contact_atoms_over_3.6_angstrom_from_the_semiconductors": 36, "structure_from_the_learned_potential": {"lattice_angstrom": [[-7.693, 0.0, 0.0], [-3.846, -11.539, 0.0], [-1.156, 3.747, 36.365]], "species": ["Al", "Al", "Al", "Al", "Al", "Al", "Pt", "Pt", "Pt", "Al", "Al", "Al", "Al", "Al", "Pt", "Pt", "Si", "Si", "Si", "Si", "Si", "Si", "Si", "Si", "Si", "Si", "Si", "Si", "Si", "Si", "Si", "Si", "Si", "Si", "Si", "Si", "Si", "Si", "Si", "Si", "Si", "Si", "Si", "Si", "Si", "Si", "Si", "Si", "Si", "Si", "Si", "Si", "Si", "Si", "Si", "Si", "Si", "Si", "Si", "Si", "Si", "Si", "Si", "Si", "Si", "Si", "Si", "Si", "Si", "Si", "Si", "Si", "Si", "Si", "Si", "Si", "Si", "Si", "Si", "Si", "Si", "Si", "Si", "Si", "Si", "Si", "Si", "Si", "Si", "Si", "Si", "Si", "Si", "Si", "Si", "Si", "Si", "Si", "Si", "Si", "Si", "Si", "Si", "Si", "Si", "Si", "Si", "Si", "Si", "Si", "Si", "Si", "Si", "Si", "Si", "Si", "Si", "Si", "Si", "Si", "Si", "Si", "Pt", "Pt", "Pt", "Al", "Al", "Al", "Al", "Al", "Pt", "Pt", "Pt", "Al", "Al", "Al", "Al", "Al", "Al", "Pt", "Pt", "Pt", "Al", "Al", "Al", "Al", "Al", "Al", "Pt", "Pt", "Pt", "Al", "Al", "Al", "Al", "Al", "Al", "Pt", "Pt", "Pt", "Al", "Al", "Al", "Al", "Al", "Al", "Pt", "Pt", "Pt"], "cartesian_positions_angstrom": [[-6.626, -6.325, -14.857], [-5.302, -10.179, -14.827], [-7.879, -2.559, -14.812], [-6.551, -0.158, -13.868], [-5.431, -4.022, -13.855], [-4.208, -7.851, -13.845], [-6.718, -8.421, -13.466], [-8.001, -4.67, -13.45], [-1.393, -0.787, -13.375], [-9.184, -9.27, -13.111], [-4.005, -1.594, -13.07], [-2.834, -5.373, -13.094], [-6.621, -10.614, -12.351], [-1.7, -2.982, -12.18], [-4.144, -3.727, -11.695], [-8.864, -11.337, -11.649], [-3.015, -7.69, -11.545], [-7.548, -0.074, -11.515], [-8.008, -7.642, -11.507], [-6.77, -3.873, -11.451], [-3.682, -5.673, -10.326], [-4.103, -1.735, -10.292], [-3.808, -9.598, -10.272], [-7.538, -5.721, -10.199], [-7.693, -1.978, -10.188], [-7.828, -9.607, -10.179], [-2.064, -1.887, -8.97], [-5.786, -9.59, -8.934], [-5.603, -5.876, -8.885], [-9.52, -5.686, -8.875], [-9.678, -9.642, -8.762], [-5.83, -1.936, -8.738], [-5.773, -11.524, -7.556], [-1.943, -3.778, -7.518], [-9.595, -7.642, -7.498], [-5.742, -3.924, -7.498], [-5.743, -7.734, -7.48], [-5.806, -0.01, -7.402], [-7.678, -7.691, -6.128], [-7.692, -3.844, -6.15], [-3.822, -7.694, -6.122], [-3.84, -3.85, -6.121], [-3.831, 0.002, -6.129], [-0.05, 0.001, -6.108], [-7.693, -5.77, -4.76], [-7.693, -1.923, -4.76], [-3.846, -5.77, -4.76], [-3.846, -1.923, -4.76], [-7.693, -9.616, -4.76], [-3.846, -9.616, -4.76], [-5.77, -9.616, -3.4], [-5.77, -5.77, -3.4], [-9.616, -9.616, -3.4], [-1.923, -5.77, -3.4], [-1.923, -1.923, -3.4], [-5.77, -1.923, -3.4], [-5.77, -7.693, -2.04], [-5.77, -3.846, -2.04], [-9.616, -7.693, -2.04], [-1.923, -3.846, -2.04], [-1.923, 0.0, -2.04], [-5.77, 0.0, -2.04], [0.0, 0.0, -0.68], [-3.846, -7.693, -0.68], [-3.846, 0.0, -0.68], [-7.693, -7.693, -0.68], [-7.693, -3.846, -0.68], [-3.846, -3.846, -0.68], [-3.846, -9.616, 0.68], [-3.846, -5.77, 0.68], [-7.693, -9.616, 0.68], [-7.693, -5.77, 0.68], [-7.693, -1.923, 0.68], [-3.846, -1.923, 0.68], [-5.77, -1.923, 2.04], [-9.616, -9.616, 2.04], [-1.923, -1.923, 2.04], [-5.77, -9.616, 2.04], [-5.77, -5.77, 2.04], [-1.923, -5.77, 2.04], [-5.77, 0.0, 3.4], [-9.616, -7.693, 3.4], [-1.923, 0.0, 3.4], [-5.77, -7.693, 3.4], [-5.77, -3.846, 3.4], [-1.923, -3.846, 3.4], [-3.846, -3.846, 4.76], [-3.846, 0.0, 4.76], [-7.693, -3.846, 4.76], [0.0, 0.0, 4.76], [-3.846, -7.693, 4.76], [-7.693, -7.693, 4.76], [-3.846, -1.924, 6.136], [-7.712, -9.622, 6.128], [-7.704, -1.926, 6.116], [-3.836, -9.618, 6.108], [-3.853, -5.759, 6.121], [-7.684, -5.771, 6.134], [-5.761, -9.645, 7.443], [-5.792, -1.871, 7.479], [-9.626, -5.804, 7.481], [-1.914, -2.004, 7.501], [-5.758, -5.701, 7.507], [-9.638, -9.626, 7.514], [-5.761, -7.7, 8.759], [-1.892, -0.047, 8.799], [-5.768, -3.736, 8.888], [-9.679, -7.704, 8.879], [-9.667, -11.531, 8.912], [-1.868, -3.942, 8.897], [-7.65, -11.501, 10.135], [-7.675, -7.616, 10.1], [-3.809, -3.764, 10.207], [-3.934, -7.763, 10.257], [-0.076, -0.032, 10.325], [-7.647, -3.831, 10.324], [-7.103, -9.444, 11.456], [-4.628, -5.813, 11.484], [-2.92, -1.854, 11.601], [-7.008, -5.77, 11.531], [-4.698, -9.703, 11.634], [-8.177, -2.009, 11.739], [-8.652, -7.379, 12.397], [-7.948, -11.429, 12.507], [-3.635, -3.888, 12.611], [-6.514, -0.233, 12.878], [-3.431, -7.843, 12.876], [-2.258, -5.616, 13.63], [-9.003, -9.468, 13.709], [-4.424, -1.924, 13.881], [-5.003, -6.074, 13.949], [-7.039, -2.366, 13.991], [-3.966, -9.987, 13.99], [-1.815, -2.996, 14.338], [-6.444, -10.673, 14.439], [-7.446, -6.778, 14.481], [-5.202, -8.203, 15.367], [-6.353, -4.393, 15.367], [-0.318, -0.56, 15.444], [-2.852, -1.245, 15.858], [-7.733, -8.906, 15.831], [-8.868, -5.034, 15.783], [-10.331, -9.593, 16.19], [-3.803, -5.734, 16.165], [-5.398, -1.908, 16.33], [-2.647, -3.396, 17.182], [-7.928, -11.018, 17.211], [-9.075, -7.169, 17.159], [-5.149, -4.053, 17.595], [-6.613, -0.163, 17.6], [-3.897, -7.844, 17.567], [-1.418, -0.849, 18.002], [-6.414, -8.547, 17.99], [-7.658, -4.713, 18.004], [-5.239, -6.17, 18.975], [-6.547, -2.326, 18.947], [-4.025, -9.972, 18.972], [-7.768, -6.85, 19.373], [-1.364, -3.003, 19.342], [-6.546, -10.678, 19.384], [-3.88, -3.681, 19.776], [-9.057, -11.375, 19.765], [-2.593, -7.519, 19.766], [-7.795, -8.958, 20.792], [-9.105, -5.119, 20.712], [-2.728, -1.304, 20.719], [-10.348, -9.67, 21.143], [-3.947, -5.794, 21.159], [-5.25, -1.987, 21.124]]}, "structure_relaxed_in_r2scan": {"lattice_angstrom": [[-7.693, 0.0, 0.0], [-3.846, -11.539, 0.0], [-1.129, 3.743, 36.321]], "species": ["Al", "Al", "Al", "Al", "Al", "Al", "Pt", "Pt", "Pt", "Al", "Al", "Al", "Al", "Al", "Pt", "Pt", "Si", "Si", "Si", "Si", "Si", "Si", "Si", "Si", "Si", "Si", "Si", "Si", "Si", "Si", "Si", "Si", "Si", "Si", "Si", "Si", "Si", "Si", "Si", "Si", "Si", "Si", "Si", "Si", "Si", "Si", "Si", "Si", "Si", "Si", "Si", "Si", "Si", "Si", "Si", "Si", "Si", "Si", "Si", "Si", "Si", "Si", "Si", "Si", "Si", "Si", "Si", "Si", "Si", "Si", "Si", "Si", "Si", "Si", "Si", "Si", "Si", "Si", "Si", "Si", "Si", "Si", "Si", "Si", "Si", "Si", "Si", "Si", "Si", "Si", "Si", "Si", "Si", "Si", "Si", "Si", "Si", "Si", "Si", "Si", "Si", "Si", "Si", "Si", "Si", "Si", "Si", "Si", "Si", "Si", "Si", "Si", "Si", "Si", "Si", "Si", "Si", "Si", "Si", "Si", "Si", "Si", "Pt", "Pt", "Pt", "Al", "Al", "Al", "Al", "Al", "Pt", "Pt", "Pt", "Al", "Al", "Al", "Al", "Al", "Al", "Pt", "Pt", "Pt", "Al", "Al", "Al", "Al", "Al", "Al", "Pt", "Pt", "Pt", "Al", "Al", "Al", "Al", "Al", "Al", "Pt", "Pt", "Pt", "Al", "Al", "Al", "Al", "Al", "Al", "Pt", "Pt", "Pt"], "cartesian_positions_angstrom": [[-6.64, -6.339, -14.833], [-5.32, -10.171, -14.816], [-7.886, -2.559, -14.809], [-6.574, -0.162, -13.842], [-5.451, -4.011, -13.844], [-4.212, -7.853, -13.834], [-6.745, -8.444, -13.492], [-8.012, -4.646, -13.459], [-1.415, -0.79, -13.372], [-9.174, -9.277, -13.141], [-4.006, -1.584, -13.073], [-2.849, -5.391, -13.08], [-6.62, -10.612, -12.329], [-1.725, -2.996, -12.2], [-4.16, -3.731, -11.69], [-8.874, -11.341, -11.633], [-2.978, -7.675, -11.549], [-7.578, -0.109, -11.504], [-8.022, -7.633, -11.501], [-6.782, -3.88, -11.448], [-3.705, -5.675, -10.31], [-4.102, -1.744, -10.294], [-3.794, -9.604, -10.288], [-7.56, -5.72, -10.194], [-7.675, -2.003, -10.171], [-7.827, -9.58, -10.172], [-2.064, -1.89, -8.97], [-5.778, -9.592, -8.933], [-5.627, -5.877, -8.877], [-9.535, -5.683, -8.875], [-9.68, -9.648, -8.757], [-5.822, -1.944, -8.723], [-5.76, -11.528, -7.561], [-1.946, -3.78, -7.514], [-9.597, -7.642, -7.504], [-5.743, -3.929, -7.493], [-5.739, -7.735, -7.476], [-5.799, -0.015, -7.398], [-7.681, -7.692, -6.13], [-7.695, -3.845, -6.147], [-3.819, -7.694, -6.12], [-3.841, -3.851, -6.117], [-3.821, 0.004, -6.131], [-0.045, 0.002, -6.105], [-7.693, -5.77, -4.76], [-7.693, -1.923, -4.76], [-3.846, -5.77, -4.76], [-3.846, -1.923, -4.76], [-7.693, -9.616, -4.76], [-3.846, -9.616, -4.76], [-5.77, -9.616, -3.4], [-5.77, -5.77, -3.4], [-9.616, -9.616, -3.4], [-1.923, -5.77, -3.4], [-1.923, -1.923, -3.4], [-5.77, -1.923, -3.4], [-5.77, -7.693, -2.04], [-5.77, -3.846, -2.04], [-9.616, -7.693, -2.04], [-1.923, -3.846, -2.04], [-1.923, 0.0, -2.04], [-5.77, 0.0, -2.04], [0.0, 0.0, -0.68], [-3.846, -7.693, -0.68], [-3.846, 0.0, -0.68], [-7.693, -7.693, -0.68], [-7.693, -3.846, -0.68], [-3.846, -3.846, -0.68], [-3.846, -9.616, 0.68], [-3.846, -5.77, 0.68], [-7.693, -9.616, 0.68], [-7.693, -5.77, 0.68], [-7.693, -1.923, 0.68], [-3.846, -1.923, 0.68], [-5.77, -1.923, 2.04], [-9.616, -9.616, 2.04], [-1.923, -1.923, 2.04], [-5.77, -9.616, 2.04], [-5.77, -5.77, 2.04], [-1.923, -5.77, 2.04], [-5.77, 0.0, 3.4], [-9.616, -7.693, 3.4], [-1.923, 0.0, 3.4], [-5.77, -7.693, 3.4], [-5.77, -3.846, 3.4], [-1.923, -3.846, 3.4], [-3.846, -3.846, 4.76], [-3.846, 0.0, 4.76], [-7.693, -3.846, 4.76], [0.0, 0.0, 4.76], [-3.846, -7.693, 4.76], [-7.693, -7.693, 4.76], [-3.849, -1.922, 6.136], [-7.717, -9.623, 6.135], [-7.702, -1.924, 6.12], [-3.844, -9.62, 6.106], [-3.859, -5.759, 6.123], [-7.686, -5.773, 6.137], [-5.762, -9.648, 7.45], [-5.79, -1.875, 7.494], [-9.632, -5.801, 7.479], [-1.918, -1.992, 7.494], [-5.761, -5.711, 7.521], [-9.654, -9.622, 7.516], [-5.773, -7.709, 8.775], [-1.906, -0.05, 8.803], [-5.761, -3.747, 8.898], [-9.718, -7.698, 8.876], [-9.682, -11.52, 8.923], [-1.872, -3.928, 8.877], [-7.665, -11.441, 10.147], [-7.715, -7.626, 10.084], [-3.788, -3.728, 10.203], [-3.965, -7.724, 10.287], [-0.1, -0.019, 10.323], [-7.664, -3.804, 10.294], [-7.119, -9.443, 11.464], [-4.736, -5.802, 11.528], [-2.911, -1.868, 11.556], [-7.095, -5.757, 11.462], [-4.719, -9.696, 11.646], [-8.184, -1.998, 11.729], [-8.619, -7.387, 12.442], [-7.927, -11.466, 12.526], [-3.638, -3.921, 12.592], [-6.497, -0.246, 12.909], [-3.414, -7.855, 12.875], [-2.228, -5.627, 13.637], [-8.998, -9.496, 13.718], [-4.414, -1.955, 13.872], [-4.926, -6.08, 14.007], [-7.042, -2.376, 13.98], [-3.957, -9.991, 13.992], [-1.808, -3.013, 14.335], [-6.407, -10.658, 14.463], [-7.4, -6.754, 14.497], [-5.18, -8.199, 15.38], [-6.327, -4.387, 15.37], [-0.301, -0.563, 15.436], [-2.85, -1.245, 15.822], [-7.717, -8.889, 15.826], [-8.868, -5.032, 15.782], [-10.313, -9.597, 16.166], [-3.77, -5.717, 16.216], [-5.384, -1.912, 16.305], [-2.668, -3.372, 17.178], [-7.927, -11.004, 17.191], [-9.065, -7.162, 17.148], [-5.154, -4.043, 17.605], [-6.587, -0.154, 17.579], [-3.868, -7.852, 17.574], [-1.396, -0.841, 17.959], [-6.378, -8.568, 17.974], [-7.64, -4.712, 17.991], [-5.23, -6.177, 18.935], [-6.552, -2.307, 18.919], [-4.008, -9.985, 18.956], [-7.753, -6.858, 19.345], [-1.354, -2.987, 19.312], [-6.534, -10.684, 19.359], [-3.858, -3.693, 19.77], [-9.03, -11.371, 19.754], [-2.565, -7.521, 19.762], [-7.784, -8.963, 20.774], [-9.106, -5.123, 20.648], [-2.72, -1.294, 20.699], [-10.328, -9.67, 21.118], [-3.944, -5.812, 21.12], [-5.242, -1.998, 21.104]]}}], "notes_on_the_results": {"notes": ["the search could add or remove atoms at the chemical potentials given, as if from a reservoir, and the interface energy includes what that gained; had the two crystals been their only source, with pure elements left over, the same cells would give 1.49 J/m², or less if those elements reacted in turn"]}, "run_times": ["structure search with the learned potential PET-MAD, 2 runs (135 to 169 atoms): 1,025 to 1,031 s each on 16 vCPUs (AMD EPYC).", "r²SCAN relaxation in our DFT code, 2 runs (135 to 169 atoms): 59 to 107 s each on 16 vCPUs (AMD EPYC, Intel Xeon).", "r²SCAN single point in our DFT code (135 atoms): 455 s on 16 vCPUs (Intel Xeon).", "r²SCAN single point in our DFT code (169 atoms): 91 s on 16 vCPUs (Intel Xeon)."]}